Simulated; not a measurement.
{"material": "amorphous Al₅₁Si₄₉ oxynitride with 37% N", "family": "silicate glasses and oxynitrides", "design": {"base": "Si", "second": "Al", "second_percent": 51, "third": null, "third_percent": 0, "fourth": null, "fourth_percent": 0, "nitrogen": 37}, "nominal_atomic_percent": {"Al": 20.63, "N": 22.04, "O": 37.52, "Si": 19.82}, "method": "One cell of this glass, which learned potentials quenched from the melt and DFT then relaxed. One cell's values scatter about the glass's. Springs kept the hot anions from pairing. So fast a quench leaves more disorder than a real glass has, and the composition may really crystallise or unmix. VASP then calculated the cells in r²SCAN+rVV10 at one k-point, without spin. A learned potential proposes how the ions follow a strain or a field, and directions in which it slides are pinned. That can leave one cell's modulus a fifth too high. The moduli are Voigt's averages, an upper bound. Neighbours are counted within 1.32 times the cation's usual distance to its three nearest anions, and their means are over the cations. The mean bond length averages each kind of bond's median. The formation energy is from the elements' crystals and molecules, with no correction. The electrons' responses are plain r²SCAN's. The spectrum is of independent electrons on a finer mesh, with the empty bands raised by HSE06's shift. Tauc's line is fitted where α is 30,000 to 200,000 per cm, and no gap is given where it ends well below the cells' lowest transitions. The index is at 633 nm, from ε∞ in a finite field, with that spectrum's dispersion.", "check_against_measurements": {"summary": "Against measurements on dense films and bulk glasses of oxides and oxynitrides, this method's mean error, and its root-mean-square error in a change, were: density 1% low and 5% (45 cases); Young's modulus 18% low and 21% (29 cases); index 1% high and 3% (34 cases); dielectric constant κ 3% low and 37% (76 cases); Tauc gap 13% low and 23% (31 cases, and 1 with no value). Over amorphous materials of all sorts, they were 1% high and 2% for 50 bond lengths, and 1% high and 13% for 53 coordination numbers. No formation energy or thermal conductivity was compared.", "properties": {"density": {"bar": "met", "least_change_taken_as_resolved": "12%"}, "Young's modulus": {"bar": "missed, with an error in a change of 21% (23% among films), against a bar of 11% and 64% for predicting no change", "least_change_taken_as_resolved": "26%"}, "refractive index": {"bar": "missed, with an error in a change of 4.1% among films, against a bar of 3.5% and 19% for predicting no change", "least_change_taken_as_resolved": "7%"}, "dielectric constant κ": {"bar": "missed, with an error in a change of 37% (45% among films), against a bar of 15% and 90% for predicting no change", "least_change_taken_as_resolved": "57%"}, "Tauc gap": {"bar": "missed, with an error in a change of 23%, against a bar of 9% and 39% for predicting no change", "least_change_taken_as_resolved": "26%"}, "mean bond length": {"bar": "missed, with an error in a change of 2.7% among films, against a bar of 2% and 22% for predicting no change", "least_change_taken_as_resolved": "4%"}, "mean coordination number": {"bar": "missed, with an error in a change of 13% (15% among films), against a bar of 10% and 69% for predicting no change", "least_change_taken_as_resolved": "17%"}}}, "atoms_in_the_cell": {"Al": 21, "N": 21, "O": 38, "Si": 19}, "density_g_per_cm3": 3.098, "youngs_modulus_gpa": 188.345, "mean_coordination": 4.35, "mean_bond_length_angstrom": 1.787, "formation_energy_ev_per_atom": -2.338, "bulk_modulus_gpa": 136.501, "shear_modulus_gpa": 74.15, "failures": [], "structure_from_the_learned_potential": {"cubic_cell_side_angstrom": 10.25, "positions_angstrom": {"Al": [[9.102, 6.14, 9.045], [5.484, 2.335, 7.823], [4.982, 7.217, 7.906], [9.328, 5.971, 4.221], [5.75, 9.462, 5.636], [3.086, 1.092, 7.896], [1.006, 8.033, 4.098], [3.783, 2.546, 2.327], [5.218, 4.95, 4.139], [9.477, 0.177, 2.937], [5.605, 9.878, 9.502], [2.132, 6.294, 9.278], [8.312, 4.205, 6.946], [7.261, 5.863, 1.631], [8.277, 2.802, 9.962], [3.593, 3.123, 5.29], [0.956, 3.557, 3.085], [0.725, 3.488, 7.411], [3.754, 4.564, 7.32], [5.979, 0.33, 2.234], [5.519, 7.901, 3.195]], "N": [[1.27, 7.022, 2.58], [7.275, 8.415, 5.846], [1.558, 7.443, 7.534], [2.49, 2.69, 3.899], [7.746, 2.527, 4.129], [8.095, 4.419, 8.892], [9.568, 3.002, 6.288], [0.084, 1.875, 3.371], [9.797, 9.492, 1.321], [5.838, 5.022, 0.531], [4.533, 8.472, 6.681], [7.364, 9.419, 9.856], [0.404, 6.815, 10.241], [0.938, 4.484, 1.544], [3.406, 3.411, 0.696], [4.854, 10.124, 0.87], [0.434, 9.551, 9.105], [6.59, 7.579, 1.834], [3.698, 2.615, 7.029], [2.325, 8.694, 0.747], [2.793, 0.936, 2.165]], "O": [[4.886, 0.718, 8.351], [5.691, 2.173, 2.307], [0.965, 9.847, 3.673], [2.4, 10.057, 6.959], [8.555, 0.024, 4.403], [2.554, 0.686, 9.659], [5.879, 6.627, 4.505], [6.737, 4.685, 3.034], [9.955, 9.275, 6.362], [5.195, 4.114, 8.31], [7.852, 6.643, 10.215], [10.042, 5.251, 7.557], [6.566, 2.524, 9.449], [3.194, 6.172, 0.674], [9.873, 4.246, 4.019], [0.597, 6.317, 5.158], [9.118, 7.551, 8.023], [7.77, 0.573, 1.87], [9.377, 7.862, 4.219], [9.032, 6.002, 2.331], [5.258, 3.016, 4.572], [4.177, 4.679, 2.722], [5.632, 9.594, 3.766], [4.123, 4.866, 5.559], [3.64, 6.102, 8.284], [1.148, 1.878, 8.038], [8.083, 3.284, 1.386], [1.941, 4.65, 6.695], [0.855, 2.259, 0.262], [6.266, 6.244, 7.221], [3.899, 7.575, 2.813], [2.42, 8.183, 5.054], [8.093, 5.641, 5.578], [5.471, 7.972, 9.422], [6.062, 0.91, 5.939], [1.644, 4.479, 9.176], [9.101, 1.254, 9.754], [6.829, 3.124, 6.673]], "Si": [[1.676, 1.089, 3.416], [1.002, 6.021, 6.66], [0.092, 8.549, 7.762], [0.793, 1.023, 9.394], [8.747, 8.974, 5.287], [0.294, 6.052, 1.598], [1.757, 3.623, 0.334], [2.727, 7.394, 1.801], [7.082, 3.103, 2.635], [9.384, 2.737, 4.636], [6.89, 6.789, 5.852], [0.629, 8.622, 0.323], [6.373, 4.24, 9.402], [8.512, 10.229, 0.472], [6.828, 7.91, 0.209], [4.237, 4.855, 1.079], [3.18, 10.215, 0.831], [2.846, 8.584, 6.518], [6.544, 2.289, 5.289]]}}, "structure_relaxed_by_dft": {"cubic_cell_side_angstrom": 10.239, "positions_angstrom": {"Al": [[9.092, 6.138, 9.024], [5.47, 2.335, 7.82], [4.967, 7.202, 7.912], [9.308, 5.968, 4.214], [5.737, 9.453, 5.638], [3.072, 1.099, 7.891], [0.997, 8.023, 4.095], [3.782, 2.551, 2.328], [5.206, 4.955, 4.13], [9.46, 0.184, 2.934], [5.602, 9.864, 9.48], [2.118, 6.268, 9.271], [8.318, 4.204, 6.943], [7.264, 5.848, 1.63], [8.27, 2.793, 9.954], [3.583, 3.125, 5.286], [0.953, 3.553, 3.089], [0.742, 3.487, 7.413], [3.749, 4.564, 7.31], [5.973, 0.34, 2.236], [5.523, 7.899, 3.192]], "N": [[1.269, 7.013, 2.574], [7.263, 8.411, 5.847], [1.554, 7.443, 7.521], [2.482, 2.68, 3.895], [7.736, 2.534, 4.129], [8.097, 4.41, 8.889], [9.575, 2.99, 6.288], [0.079, 1.874, 3.368], [9.795, 9.49, 1.318], [5.835, 5.015, 0.533], [4.526, 8.454, 6.678], [7.361, 9.402, 9.835], [0.41, 6.801, 10.222], [0.93, 4.468, 1.538], [3.401, 3.402, 0.685], [4.862, 10.119, 0.864], [0.425, 9.536, 9.094], [6.603, 7.568, 1.838], [3.694, 2.622, 7.026], [2.333, 8.682, 0.742], [2.8, 0.931, 2.168]], "O": [[4.871, 0.721, 8.341], [5.684, 2.175, 2.314], [0.963, 9.835, 3.673], [2.396, 10.052, 6.941], [8.536, 0.038, 4.397], [2.551, 0.674, 9.648], [5.872, 6.626, 4.502], [6.729, 4.692, 3.038], [9.947, 9.27, 6.343], [5.187, 4.115, 8.305], [7.852, 6.635, 10.198], [10.02, 5.254, 7.539], [6.562, 2.515, 9.435], [3.179, 6.157, 0.668], [9.863, 4.247, 4.023], [0.586, 6.329, 5.148], [9.103, 7.548, 8.004], [7.762, 0.57, 1.863], [9.352, 7.858, 4.201], [9.026, 5.99, 2.328], [5.251, 3.025, 4.578], [4.174, 4.658, 2.713], [5.62, 9.592, 3.762], [4.119, 4.872, 5.553], [3.623, 6.091, 8.279], [1.157, 1.875, 8.036], [8.073, 3.291, 1.385], [1.939, 4.656, 6.681], [0.854, 2.232, 0.284], [6.26, 6.241, 7.227], [3.909, 7.552, 2.804], [2.417, 8.168, 5.042], [8.079, 5.637, 5.569], [5.462, 7.957, 9.421], [6.046, 0.91, 5.939], [1.61, 4.446, 9.154], [9.095, 1.246, 9.732], [6.834, 3.117, 6.677]], "Si": [[1.672, 1.085, 3.406], [0.998, 6.025, 6.644], [0.093, 8.545, 7.746], [0.788, 1.011, 9.385], [8.73, 8.972, 5.275], [0.299, 6.038, 1.592], [1.752, 3.601, 0.334], [2.728, 7.385, 1.8], [7.074, 3.109, 2.64], [9.374, 2.731, 4.638], [6.877, 6.785, 5.852], [0.635, 8.609, 0.324], [6.369, 4.235, 9.392], [8.506, 10.213, 0.466], [6.827, 7.899, 0.211], [4.231, 4.845, 1.07], [3.19, 10.203, 0.832], [2.847, 8.58, 6.502], [6.536, 2.289, 5.29]]}}, "run_times": ["melt and quench on the learned potential PET-MAD-S 1.6 (with VASP's single points, to correct its pressure), 6 runs (99 to 101 atoms): 5,930 to 7,014 s each on 4 vCPUs (AMD EPYC).", "r²SCAN+rVV10 relaxation in VASP, 6 runs (99 to 101 atoms): 152 to 371 s each on 16 vCPUs (AMD EPYC, Intel Xeon).", "r²SCAN response to a field in VASP, 4 runs (99 to 101 atoms): 545 to 828 s each on 16 vCPUs (AMD EPYC).", "r²SCAN+rVV10 force constants in VASP, 4 runs (99 to 101 atoms): 332 to 773 s each on 16 vCPUs (AMD EPYC, Intel Xeon).", "r²SCAN+rVV10 elastic constants in VASP, 6 runs (99 to 101 atoms): 493 to 919 s each on 16 vCPUs (AMD EPYC).", "HSE06 levels in VASP, 4 runs (99 to 101 atoms): 78 to 121 s each on 16 vCPUs (AMD EPYC).", "r²SCAN optical spectrum in VASP, 4 runs (99 to 101 atoms): 357 to 488 s each on 16 vCPUs (AMD EPYC)."]}